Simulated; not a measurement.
{"formula": "Sr2Rh2Zn3", "space_group": "C2/m", "property": "electron–phonon coupling and superconductivity", "method": {"name": "Harmonic phonons and their coupling to the electrons by linear response in r²SCAN, without spin–orbit coupling, and then the isotropic Eliashberg equations, with an assumed μ* of 0.13, the conventional value (arXiv:cond-mat/9604124), which we take at the phonons' root mean square energy", "program": "dft", "known_error": "In our tests on 39 superconductors it gave 0.3 to 5.5 times the measured transition temperature, and typically 1.3 times, on 20 its λ was typically 1.5 times the value inferred from experiment, and a few metals that hardly superconduct, or don't, got transitions of up to 12 K."}, "notes": ["The mesh of phonons stands for a supercell 12 Å wide. The electrons' smearing of 0.4 eV, with which the phonons were calculated, can hide a weak charge-density wave. For the sums over the Fermi surface, the phonons and their coupling were interpolated onto a much denser mesh.", "A transition temperature of zero means that none was found down to 0.1 K."], "structure": {"cell": {"a": 10.943, "b": 4.163, "c": 7.427, "beta": 119.15}, "sites": [["Sr", "4i", 0.3676, 0, 0.2312], ["Rh", "4i", 0.367, 0, 0.802], ["Zn", "2a", 0, 0, 0], ["Zn", "4i", 0.1661, 0, 0.4251]], "relaxed_in": "r²SCAN", "starting_structure": "a calculated one from the Alexandria database"}, "values": {"electron_phonon_coupling_lambda": 0.33, "lambda_by_the_element_that_moves": {"Sr": 0.1, "Rh": 0.11, "Zn": 0.12}, "three_lowest_branches_share_of_lambda_percent": 26, "most_strongly_coupled_share_of_the_zone_that_gives_half_of_lambda_percent": 45, "superconducting_temperature_K": 0.0, "superconducting_temperature_at_other_mu_star_K": {"0.10": 0.13, "0.16": 0}, "superconducting_temperature_anisotropic_K": 0.0, "sommerfeld_coefficient_with_phonon_enhancement_mJ_per_K2_per_mol_of_formula_units": 9.3, "states_of_both_spins_at_fermi_level_per_eV_per_atom": 0.42, "plasma_energy_eV": 3.8, "root_mean_square_fermi_speed_1e6_m_per_s": 0.53, "coupling_weighted_logarithmic_mean_phonon_energy_meV": 12, "coupling_weighted_root_mean_square_phonon_energy_meV": 14, "lambda_times_mean_square_phonon_energy_meV2": 61, "phonon_energy_below_which_half_of_lambda_lies_meV": 12, "highest_phonon_energy_meV": 28}, "ground_state": {"method": "r²SCAN", "program": "dft", "energy_above_hull_meV_per_atom": 2, "magnetic_order": "none"}, "notes_on_the_results": {"notes": ["With an eighth of the points on the mesh for the Fermi surface, λ comes out within 1%. The full mesh's density of states is within 3% of the converged one. The phonons' own mesh wasn't refined. At q = (0, 0, 0.5), q = (0.5, 0.5, 0), q = (0.5, 0.5, 0.5), q = (0.5, 0.5, −0.5) and q = (1, 0, 0) in the reciprocal axes of the cell that is given, where a distortion would double the primitive cell, the phonons are merely interpolated, so an instability there could be missed."]}, "run_times": {"this_property": ["r²SCAN single point (7 atoms, 72 k-points): 5 s on 4 vCPUs (Intel Xeon).", "r²SCAN single point (7 atoms, 672 k-points): 10 s on 16 vCPUs (Intel Xeon).", "r²SCAN relaxation (7 atoms, 240 k-points, 3 steps): 8 s on 16 vCPUs (Intel Xeon).", "r²SCAN DFPT electron–phonon coupling with its ground state, Boltzmann resistivity and Eliashberg equations (7 atoms, 324 k-points, 12-point q-mesh, 6,144-point fine k- and q-mesh): 31 min on 60 vCPUs (Intel Xeon).", "Together these used 31 vCPU-hours."]}}